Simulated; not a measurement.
{"formula": "Na6OBr4", "space_group": "R-3c", "property": "relaxed structure and formation energy", "method": {"name": "r²SCAN", "program": "dft", "known_error": "On oxides and halides in our tests, it missed measured formation enthalpies by 0.07 eV per atom and volumes by 1% on average. Its competing phases and elements may have used any of our builds. Put on one zero, their energies agreed within 0.13 meV per atom in nine of ten, but about one magnetic run in fifty ended in another state."}, "notes": ["A learned potential took the relaxation's first steps, and DFT finished it. No distortion of lower symmetry was looked for, except any that an order of spins or orbitals brings, so the crystal may be unstable against one.", "The hull is built from a list of measured and predicted phases of these elements, in the same method. Most of those were relaxed by a learned potential and then loosely by DFT, which in a few left the potential's cell as it was.", "A label such as Br1 counts that element's sites, in the structure's order.", "The formation energy is relative to bcc Na, O₂ molecules and solid Br₂.", "Our list of phases has no other structure of this formula, so none was compared.", "The gap in r²SCAN is typically 20 to 30% too narrow, by our tests."], "structure": {"cell": {"a": 11.311, "c": 14.099}, "sites": [["Na", "36f", 0.0223, 0.1717, 0.4064], ["O", "6b", 0, 0, 0], ["Br", "6a", 0, 0, 0.25], ["Br", "18e", 0.3574, 0, 0.25]], "relaxed_in": "r²SCAN", "before_relaxation": {"source": "a guess, made by putting other elements into another crystal's structure, and relaxing or resizing it with learned potentials", "space_group": "R-3c", "cell": {"a": 11.346, "c": 14.093}, "sites": [["Na", "36f", 0.0215, 0.1707, 0.4066], ["O", "6b", 0, 0, 0], ["Br", "6a", 0, 0, 0.25], ["Br", "18e", 0.3597, 0, 0.25]]}}, "values": {"formation_energy_eV_per_atom": -1.66, "energy_above_hull_meV_per_atom": 34, "cohesive_energy_eV_per_atom": 2.99, "band_gap_eV": 2.43, "gap_is_direct": true, "least_direct_gap_eV": 2.43, "density_g_per_cm3": 3.02, "volume_Å3_per_atom": 23.67, "magnetic_order": "none", "dimensions_of_bonding": 3, "is_polar": false, "nearest_neighbours_Å": {"Na–O": 2.26, "Na–Br": 2.87}, "neighbours": {"Na": "1 O at 2.26 Å, 5 Br at 2.87 to 3.26 Å and 4 Na (2 at 3.17 and 2 at 3.21 Å) [NaOBr₅ octahedron, uneven bonds, angles 84 to 99°]", "O": "6 Na at 2.26 Å", "Br1": "6 Na at 2.87 Å", "Br2": "8 Na at 3.06 to 3.26 Å"}, "lowest_mixture_of_other_formulas": [{"formula": "NaBr", "space_group": "Fm-3m", "share_of_atoms": 0.545, "formation_energy_eV_per_atom": -1.807, "structure_is_from": "the Materials Project"}, {"formula": "Na3OBr", "space_group": "Pm-3m", "share_of_atoms": 0.455, "formation_energy_eV_per_atom": -1.559, "structure_is_from": "the Materials Project"}], "energy_above_that_mixture_meV_per_atom": 34}, "notes_on_the_results": {"notes": ["Through its 1 O and 5 Br, Na shares faces with 5 Na, edges with 4 Na, and corners with 15 Na (Na–O/Br–Na 119 to 180°).", "The relaxed crystal is itself among the listed phases, one built by analogy with a form of Rb₆OBr₄.", "No moments survive from a start with parallel spins.", "The band gap is direct, at Γ."]}, "run_times": {"relaxation_and_ground_state": ["The learned potential PET-MAD, first guess at the structure, which DFT may not use (22 atoms): 10 s on 4 vCPUs (AMD EPYC).", "r²SCAN single point (22 atoms, 3×3×3 k-mesh, spin-polarised): 14 s on 4 vCPUs (AMD EPYC).", "r²SCAN single point (22 atoms, 108 k-points): 13 s on 16 vCPUs (Intel Xeon).", "r²SCAN relaxation (22 atoms, 3×3×3 k-mesh, 5 steps): 6 s on 16 vCPUs (Intel Xeon).", "r²SCAN single point with band energies (22 atoms, 3×3×3 k-mesh, bands at 27 k-points): 11 s on 16 vCPUs (Intel Xeon).", "r²SCAN single point with band energies (22 atoms, 3×3×3 k-mesh, bands at 3 k-points): 15 s on 4 vCPUs (Intel Xeon).", "Together these used 11 vCPU-minutes."]}}